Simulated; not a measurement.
{"formula": "RbMnSbTe3", "space_group": "P2_1/m", "property": "band gap", "method": {"name": "HSE06, without phonons or spin–orbit coupling, but for the values that name the coupling", "program": "dft", "known_error": "In our tests on eight chalcogenides of divalent manganese, HSE06 missed the measured gap by 0.3 eV on average, and was about 1 eV too narrow in the one oxide."}, "notes": ["Whether the gap is direct is judged in the zone of the magnetic cell, which is twice as large as the crystal's primitive cell and folds its bands.", "That is with the moments along c, and is only an estimate, since a magnet's band edges may be other states in the two methods.", "The remaining notes are on the crystal's structure and ground state.", "r²SCAN+rVV10 can choose the wrong magnetic order, or give one to a crystal that really has none."], "caution": "The crystal's structure or ground state is in some doubt; see the notes after the results.", "structure": {"cell": {"a": 9.902, "b": 4.432, "c": 10.419, "beta": 107.74}, "sites": [["Rb", "2e", 0.2007, 0.25, 0.242], ["Mn", "2e", 0.0774, 0.25, 0.6017], ["Sb", "2e", 0.6675, 0.25, 0.126], ["Te", "2e", 0.1181, 0.25, 0.8728], ["Te", "2e", 0.54, 0.25, 0.8395], ["Te", "2e", 0.7954, 0.25, 0.468]], "relaxed_in": "r²SCAN+rVV10", "starting_structure": "a calculated one from the Alexandria database"}, "values": {"band_gap_eV": 1.53, "gap_type": "indirect", "least_direct_gap_eV": 1.8, "band_gap_with_spin_orbit_eV": 1.41}, "ground_state": {"method": "r²SCAN+rVV10", "program": "dft", "energy_above_hull_meV_per_atom": 11, "band_gap_eV": 1.24, "band_gap_with_spin_orbit_eV": 1.12, "magnetic_order": "antiferromagnetic"}, "notes_on_the_results": {"notes": ["The gap with spin–orbit coupling is HSE06's, less the 0.12 eV that the coupling takes from the gap in r²SCAN+rVV10 on this structure.", "The remaining notes are on the crystal's structure and ground state.", "The ground state's band edges weren't searched for again with spin–orbit coupling, so its gap with that may be too wide."]}, "run_times": {"this_property": ["HSE06 single point with band energies (24 atoms, 15 k-points, bands at 7 k-points, spin-polarised): 44 s on 32 vCPUs (AMD EPYC).", "PBEsol+U single point (24 atoms, 6 k-points, spin-polarised): 12 s on 4 vCPUs (AMD EPYC).", "HSE06 single point (24 atoms, 15 k-points, spin-polarised): 28 s on 32 vCPUs (AMD EPYC).", "Together these used 39 vCPU-minutes."]}}